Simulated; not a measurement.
{"formula": "Na2DyBiSe4", "space_group": "P2/m", "property": "orbital make-up of the electronic states", "method": {"name": "r²SCAN+rVV10, with Löwdin's projections of the states", "program": "our DFT code", "known_error": "In our tests on 61 crystals, our DFT code and VASP agreed within 0.05 eV on a centre and 1 point on a share nine times in ten, but another choice of orbitals often changes a share by 10 to 60% of itself, and typically moves a centre by 0.1 eV, or by 0.3 for an early metal's d and 0.7 for a metal's p."}, "notes": ["Our DFT code projects the states on free atoms' orbitals, made orthogonal by Löwdin's method, and our own script averages over energy, so counts and shares are approximate.", "A shell's centre is the mean energy of the middle 80% of its filled states, over all its element's atoms, and its marks are the means around their 10% and 90% points. Its count includes its share of the bonds, so a formally empty shell has one too.", "Energies are from the valence-band top, and states are counted down to −17 eV. A shell may have gaps between its marks, so its centre is a mean and needn't be a level. Weight in a distant band can pull a mark far out, and the centre too.", "The shares of the highest filled and the lowest empty state are means over any states that are degenerate with them. Those within 0.3 eV can differ, since a flatter band nearby can outweigh that state.", "The rest of the states lies in shells that aren't named, such as most elements' outer s, or in no orbital, as between the atoms. Most metals' empty p shells aren't projected on, so their neighbours' counts and shares take in part of that weight.", "The d shell of Dy is wide enough to take in part of the neighbours' states, so its weight in the filled states can be too high.", "These states are calculated without spin–orbit coupling, which would split Bi 6p and Se 4p.", "The remaining notes are on the crystal's structure and ground state.", "Dy is calculated as trivalent, with its 4f electrons held in the core, so their moment and levels are left out. Its PAW file is pslibrary's, regenerated with an added f projector that was set by agreement with VASP.", "Without spin–orbit coupling, the gap in r²SCAN+rVV10 of a compound of Pb, Bi or Po can be far wider than the real one, as it is in PbTe and Bi₂Te₃.", "With spin–orbit coupling a gap in r²SCAN+rVV10 is usually too narrow, so it needn't be nearer the real one than the gap without.", "The ground state's values with spin–orbit coupling are our DFT code's without it, plus the changes that VASP finds in r²SCAN, since our DFT code can't add it with our PAW files that hold 4f electrons in the core."], "caution": "The crystal's structure or ground state is in some doubt; see the notes after the results.", "structure": {"cell": {"a": 7.207, "b": 4.139, "c": 7.302, "beta": 109.07}, "sites": [["Na", "1a", 0, 0, 0], ["Na", "1e", 0.5, 0.5, 0], ["Dy", "1f", 0, 0.5, 0.5], ["Bi", "1g", 0.5, 0, 0.5], ["Se", "2m", 0.2389, 0, 0.7341], ["Se", "2n", 0.2468, 0.5, 0.2607]], "relaxed_in": "r²SCAN+rVV10", "starting_structure": "a calculated one from the Alexandria database"}, "values": {"filled_shells": {"Dy 5d": {"electrons_per_atom": 1.8, "centre_eV": null, "lower_mark_eV": null, "upper_mark_eV": -1.0}, "Bi 6s": {"electrons_per_atom": 2.0, "centre_eV": -9.85, "lower_mark_eV": -13.2, "upper_mark_eV": -2.7}, "Bi 6p": {"electrons_per_atom": 2.2, "centre_eV": null, "lower_mark_eV": null, "upper_mark_eV": -2.1}, "Se 4p": {"electrons_per_atom": 4.8, "centre_eV": -1.82, "lower_mark_eV": -3.5, "upper_mark_eV": -0.6}}, "shares_within_0.3_eV_of_the_valence_band_top_percent": {"Se 4p": 81, "Bi 6s": 12, "Dy 5d": 4, "Bi 6p": 1, "the rest": 2}, "shares_within_0.3_eV_of_the_conduction_band_bottom_percent": {"Bi 6p": 58, "Se 4p": 16, "Dy 5d": 1, "the rest": 25}, "shares_of_the_highest_filled_state_percent": {"Se 4p": 87, "Bi 6s": 12, "the rest": 1}, "shares_of_the_lowest_empty_state_percent": {"Bi 6p": 60, "Se 4p": 11, "the rest": 29}}, "ground_state": {"method": "r²SCAN+rVV10", "program": "our DFT code", "energy_above_hull_meV_per_atom": 4, "magnetic_order_without_4f_moments": "none"}, "notes_on_the_results": {"notes": ["Part of Dy 5d lies far down, among the s bands, which pull its lower mark down to −11.6 eV, and can pull its centre too, which comes out at −3.06 eV, so neither is given as a value.", "Part of Bi 6p lies far down, among the s bands, which pull its lower mark down to −10.6 eV, and can pull its centre too, which comes out at −3.88 eV, so neither is given as a value.", "The remaining notes are on the crystal's structure and ground state.", "The ground state's band edges weren't searched for again with spin–orbit coupling, so its gap with that may be too wide."]}, "run_times": {"this_property": ["Our DFT code, r²SCAN+rVV10 single point with density of states (8 atoms, 96 k-points, 896-point k-mesh for the density of states): 49 s on 16 vCPUs (Intel Xeon)."]}}